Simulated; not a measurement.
{"formula": "Sr6As2PI3", "space_group": "C2/m", "property": "spin–orbit splittings at the band edges", "method": {"name": "r²SCAN with spin–orbit coupling", "program": "dft", "known_error": "In our tests on 11 semiconductors with no atom heavier than tellurium, r²SCAN's split-off energies were typically 5% under the measured ones (in Carrier and Wei, arXiv:cond-mat/0403409), while its gaps are usually too narrow, and its spin splittings have had only one test against measurement (Sakano et al., arXiv:1205.3005)."}, "notes": ["The bands, and so the gap, were made self-consistent with spin–orbit coupling, with no atom moved.", "The crystal has an inversion, which with time reversal keeps every level twofold, so no band's spins are split.", "Coordinates of k are in the reciprocal axes of the conventional cell.", "The remaining notes are on the crystal's structure and ground state.", "The gap in r²SCAN+rVV10 is typically 20 to 30% too narrow, by our tests."], "values": {"r²SCAN_gap_without_the_coupling_eV": 1.8, "r²SCAN_gap_with_the_coupling_eV": 1.73, "valence_top_at": "Γ", "conduction_bottom_at": "zone-boundary point k = (0.5, 0.5, −0.5)", "valence_spin_splitting_meV": 0, "valence_spin_splitting_coefficient_α_eV_Å": 0, "conduction_spin_splitting_meV": 0, "conduction_spin_splitting_coefficient_α_eV_Å": 0}, "structure": {"cell": {"a": 7.9, "b": 13.683, "c": 8.2, "beta": 108.73}, "sites": [["Sr", "4i", 0.2626, 0, 0.8014], ["Sr", "8j", 0.2306, 0.1644, 0.1985], ["As", "4g", 0, 0.3333, 0], ["P", "2a", 0, 0, 0], ["I", "2d", 0, 0.5, 0.5], ["I", "4h", 0, 0.1671, 0.5]], "relaxed_in": "r²SCAN+rVV10", "starting_structure": "a calculated one from the Alexandria database"}, "ground_state": {"method": "r²SCAN+rVV10", "program": "dft", "energy_above_hull_meV_per_atom": 0, "magnetic_order": "none"}, "notes_on_the_results": {"notes": ["Without the coupling, neither edge is a threefold level that lies clear of the other bands, so no split-off energy is given."]}, "run_times": {"this_property": ["r²SCAN single point, 2 runs (12 atoms): 13 s (3×3×3 k-mesh) and 30 s (100 k-points) on 4 vCPUs (Intel Xeon).", "r²SCAN single point with band energies, 2 runs (12 atoms, 3×3×3 k-mesh): 6 s (bands at 45 k-points) and 19 s (bands at 81 k-points) on 16 vCPUs.", "r²SCAN+SOC single point with band energies (12 atoms, 3×3×3 k-mesh, with a search for the band edges over many further k-points): 28 s on 16 vCPUs (Intel Xeon).", "Together these used 17 vCPU-minutes."]}}